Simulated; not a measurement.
{"formula": "Sr2Sc2O5", "space_group": "C2/m", "property": "lattice thermal conductivity", "of": {"temperature_K": 300}, "method": {"name": "harmonic phonons by finite displacements in r²SCAN", "program": "Our DFT code for the forces and phonopy 4.13 for the interpolation, with our own scripts for the force constants and sums", "known_error": "In our tests of r²SCAN, 11 of 136 crystals with a measured structure had an imaginary mode, and in 7 crystals whose lowest mode was at 20i to 73i cm⁻¹, VASP's lay within 9 cm⁻¹ of it."}, "notes": ["Wavevectors q are in the reciprocal axes of the conventional cell.", "The remaining notes are on the crystal's structure and ground state.", "The gap in r²SCAN is typically 20 to 30% too narrow, by our tests."], "caution": "Some of these results are doubtful; see the notes after them.", "values": {"conductivity_W_per_m_K": null}, "structure": {"cell": {"a": 11.486, "b": 4.15, "c": 6.101, "beta": 114.1}, "sites": [["Sr", "4i", 0.3861, 0, 0.6888], ["Sc", "4i", 0.1429, 0, 0.8654], ["O", "2a", 0, 0, 0], ["O", "4i", 0.1483, 0, 0.5502], ["O", "4i", 0.3387, 0, 0.0712]], "relaxed_in": "r²SCAN", "starting_structure": "a calculated one from the Alexandria database"}, "ground_state": {"method": "r²SCAN", "program": "our DFT code", "energy_above_hull_meV_per_atom": 92, "magnetic_order": "none"}, "notes_on_the_results": {"notes": ["No conductivity was calculated, since the Boltzmann equation needs every phonon to be real.", "There are imaginary modes at 1 of the 12 wavevectors that were calculated. The lowest calculated mode is 33i cm⁻¹ at q = (0, 0, 1/2). It has 52% of its kinetic energy on Sc, 34% on O and 13% on Sr. O moves furthest. So the crystal would distort at 0 K, unless zero-point motion prevents it. Heat can make such a structure stable, which harmonic phonons can't show."]}, "run_times": {"this_property": ["Our DFT code, r²SCAN single point, 86 runs: from 11 s (9 atoms, 96 k-points) to 41 s (18 atoms, 48 k-points) on 4 vCPUs (AMD EPYC), summing to 37 min.", "Our DFT code, r²SCAN single point, 65 runs: from 13 s (27 atoms, 32 k-points) to 55 s (54 atoms, 16 k-points) on 16 vCPUs, summing to 28 min.", "Our DFT code, r²SCAN DFPT permittivity and Born charges with their ground state (9 atoms, 72 k-points, further k-points of its own for the field's response): 5 s on 16 vCPUs (AMD EPYC).", "phonopy, phonon spectrum and thermal properties from given force constants (9 atoms): 4 s on 4 vCPUs (Intel Xeon).", "phonopy, phonon density of states from given force constants (9 atoms): 3 s on 4 vCPUs (Intel Xeon).", "Together these used 9.9 vCPU-hours."]}}